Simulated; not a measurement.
{"formula": "La3Si2", "space_group": "P4/mbm", "property": "relaxed structure and ground state", "method": {"name": "RPBE", "program": "dft", "in_general": "The crystal is relaxed with density functional theory in a plane-wave PAW code, using RPBE, a GGA functional, with spin. DFT starts from a learned potential's guess (PET-MAD or PET-OMat) where that lies near the starting structure, and from the starting structure too where the guess goes far. A few collinear magnetic orders are tried wherever a moment survives, and the relaxation keeps the starting symmetry unless such an order lowers it. All this is at 0 K, for perfectly ordered crystals, without zero-point energy, spin–orbit coupling, a Hubbard U or long-range dispersion forces."}, "structure": {"cell": {"a": 7.997, "c": 4.492}, "sites": [["La", "2a", 0, 0, 0], ["La", "4h", 0.1758, 0.6758, 0.5], ["Si", "4g", 0.391, 0.891, 0]], "relaxed_in": "RPBE", "starting_structure": "a calculated one from the Materials Project", "before_relaxation": {"space_group": "P4/mbm", "cell": {"a": 7.956, "c": 4.459}, "sites": [["La", "2a", 0, 0, 0], ["La", "4h", 0.1759, 0.6759, 0.5], ["Si", "4g", 0.391, 0.891, 0]]}}, "values": {"volume_Å3_per_atom": 28.73, "density_g_per_cm3": 5.47, "formation_energy_eV_per_atom": -0.623, "band_gap_eV": 0.0, "magnetic_order": "none"}, "notes_on_the_results": {"notes": ["Relaxed La₃Si₂: space group P4/mbm, 10 atoms in the primitive cell, 28.73 Å³ per atom, 5.47 g/cm³", "Neighbours: La1 has 4 Si at 3.25 Å and 8 La at 3.71 Å. La2 has 6 Si (4 at 3.24 and 2 at 3.31 Å) and 5 La (4 at 3.71 and 1 at 3.98 Å). Si has 1 Si at 2.47 Å and 8 La (4 at 3.24, 2 at 3.25 and 2 at 3.31 Å).", "Formation energy: −0.623 eV per atom, from double hcp La (space group P6_3/mmc) and Si (space group Fd-3m).", "Magnetism: no moments. No lower state came from starting with parallel or opposed spins.", "Band gap (RPBE): none, so it is a metal. The density of states at the Fermi level, averaged over about 0.1 eV, is 1.27 per eV per atom."]}, "run_times": {"this_calculation": ["RPBE single point, 11 runs: from 7 s (10 atoms, 128 k-points, light settings) to 39 s (10 atoms, 128 k-points, spin-polarised, light settings) on 4 vCPUs, summing to 4.2 min.", "RPBE single point (20 atoms, 64 k-points, spin-polarised, light settings): 29 s on 16 vCPUs (AMD EPYC).", "RPBE relaxation (10 atoms, 160 k-points, 5 steps): 16 s on 4 vCPUs (AMD EPYC).", "RPBE single point with band energies (10 atoms, 160 k-points, bands at 90 k-points): 20 s on 4 vCPUs (AMD EPYC).", "Together these used 27 vCPU-minutes."]}}